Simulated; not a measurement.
{"formula": "Cu8SiSe6", "space_group": "Pmn2_1", "property": "point defect", "of": {"defect": "Ni on Cu's site", "site": ["Cu", "4b", 0.1868, 0.0032, 0.2069]}, "method": {"name": "r²SCAN supercell at one k-point, searched from several starting structures in PBEsol, corrected for its size, and set against HSE06's band edges", "program": "VASP 6.6.1, with our DFT code for the band edges and the permittivity, and pydefect 0.10.1 for the correction", "known_error": "Twenty-nine levels of Ti to Cu, nearly all in tetrahedral semiconductors, were 0.2 eV from measured ones on average, but both in gaps of over 3.5 eV were 0.8 too high; formation energies were 0.5 eV off for Schottky and Frenkel pairs, nearly all in halides, and a like calculation of neutral oxygen vacancies was 0.8 eV off."}, "notes": ["Where Ni has a partly filled d or f shell, its levels are less sure, since r²SCAN misplaces such a shell.", "Only the nearest neighbours are listed, so longer bonds may be left out.", "The remaining notes are on the crystal's structure and ground state.", "r²SCAN puts Cu's and Ag's filled d levels too high, so such a compound's gap is typically 0.6 to 1.1 eV too narrow, and can close."], "caution": "Some of these results are doubtful; see the notes after them.", "structure": {"cell": {"a": 7.23, "b": 7.201, "c": 10.213}, "sites": [["Cu", "2a", 0, 0.0866, 0], ["Cu", "2a", 0, 0.2516, 0.442], ["Cu", "4b", 0.2176, 0.601, 0.8134], ["Cu", "4b", 0.1886, 0.6492, 0.1274], ["Cu", "4b", 0.1868, 0.0032, 0.2069], ["Si", "2a", 0, 0.7547, 0.4762], ["Se", "2a", 0, 0.2838, 0.207], ["Se", "2a", 0, 0.5035, 0.6096], ["Se", "2a", 0, 0.7589, 0.9555], ["Se", "2a", 0, 1.0077, 0.6029], ["Se", "4b", 0.2396, 0.2519, 0.8557]], "relaxed_in": "r²SCAN", "starting_structure": "a measured one from the Crystallography Open Database"}, "values": {"host_band_gap_eV": 1.29, "stable_charges": [0, -1], "further_charges_may_be_stable": true, "transition_levels": [{"charges": "0/-1", "above_valence_band_eV": 1.0, "below_conduction_band_eV": 0.29}], "formation_energy_with_fermi_level_at_valence_band_top_eV": {"0": 0.62, "-1": 1.63}, "formation_energy_with_fermi_level_in_mid_gap_eV": 0.62, "growth_for_these_energies": {"favours_the_defect": "most", "chemical_potentials_from_elements_at_0_K_eV": {"Ni": -0.31, "Cu": 0.0}, "in_equilibrium_with": ["the phases into which the crystal would decompose, in its place", "elemental Cu", "solid Cu₃Se₂ from the Materials Project", "solid Cu₃SiSe₄ from OQMD", "solid Ni₂Si from the Materials Project"]}, "unpaired_electrons": {"0": 1, "-1": 0}}, "ground_state": {"method": "r²SCAN", "program": "our DFT code", "energy_above_hull_meV_per_atom": 74, "magnetic_order": "none"}, "notes_on_the_results": {"notes": ["By its imaginary polar vibration the perfect crystal would distort at 0 K, and these numbers are for the undistorted form.", "Charges from +3 to −1 were calculated, in a supercell of 60 atoms whose images lie 10.2 Å apart. There, at one mean-value k-point, away from Γ, VASP relaxed 26 defect structures with PBEsol, and then, with r²SCAN, the best at each charge that the defect held. A relaxation stops, often at its first step in the second functional, once it is predicted to gain under 4 meV more in the first or 8 meV in the second, and that gain is counted. One that runs out of steps may have up to 50 meV left. The size correction (after Kumagai and Oba) uses a static permittivity taken as 16.4 to 18.5 by axis. In our DFT code's perturbation theory with r²SCAN a polar vibration is imaginary, at 25i cm⁻¹, so the crystal has no static permittivity of its own, and that vibration is taken as real and very soft. Of three sites it is on the one that is lowest at a charge of +1, by 0.07 and 0.13 eV in PBEsol. Its other charges were started only there, and on another site its levels may differ. Of the five sites that Cu has, only three were calculated.", "Aligned by the mean electrostatic potential, HSE06's valence-band top lies 0.61 eV below r²SCAN's, and its conduction-band bottom 0.09 eV above r²SCAN's, whose gap is 0.59 eV with the supercell's settings. Unless it is said below, a deep level stays put while those edges move, so its depth changes by that edge's shift.", "It isn't clear whether one of its orbitals shifts with a band edge from r²SCAN to HSE06, which leaves its donor level (between 0.84 and 1.29 eV below the conduction-band bottom) unsettled.", "At a charge of +1, with two unpaired electrons and 55% of the atoms' spin on one Ni, it has 3 Se at 2.42 to 2.46 Å and 3 Cu at 2.59 to 2.64 Å, where Cu had 3 Se at 2.43 to 2.50 Å and 3 Cu at 2.58 to 2.70 Å. At a charge of 0, with one unpaired electron and 78% of the atoms' spin on one Ni, it has 3 Se at 2.38 to 2.46 Å and 3 Cu at 2.61 to 2.65 Å, where Cu had 3 Se at 2.43 to 2.50 Å and 3 Cu at 2.58 to 2.70 Å. At a charge of −1, it has 3 Se at 2.33 to 2.47 Å and 5 Cu at 2.46 to 2.68 Å, where Cu had 3 Se at 2.43 to 2.50 Å and 3 Cu at 2.58 to 2.70 Å, and 3 Cu atoms have moved 0.9 to 1.1 Å towards the defect's site.", "These energies put the crystal 74 meV per atom above its competing phases of other formulas, so it is taken as level with them, which narrows the chemical potentials' range or fixes them.", "At a charge of +1 the defect can capture an electron from the conduction-band bottom, which frees 0.84 eV. Its luminescence isn't settled, since its level (+1/0) turns on whether one of its orbitals moves with a band edge, which is in doubt, so these numbers are only for information. The atoms then move, by 2.6 amu^½ Å in mass-weighted distance, and give 0.12 eV to phonons, so the emission peaks at 0.72 eV. Of that relaxation, 0.05 eV is the correction for the cell's size, mostly for the ions' polarisation beyond it. The motion and its forces are only those within the cell. They relax too little within the cell for the phonons' energy to be told from noise, but by a classical estimate the band is 0.19 eV wide at half its height at 300 K. As it came, that energy is 15 meV, for a Huang–Rhys factor of 8.2, which is only for information. The two states' parabolas cross 1.1 eV up, which is the classical barrier to capture without light. Any error in HSE06's gap passes into these energies.", "The energy at a charge of +1 turns on whether one of its orbitals shifts with a band edge from r²SCAN to HSE06, so neither that nor its levels are settled. Whether a charge more positive than 0 is stable isn't known, since that turns on an energy that this method can't give.", "These numbers aren't settled, and are only for information. With the Fermi level at the valence-band top, the formation energy came out at 0.17 eV at a charge of +1. Counted from the valence-band top, the runs put the level (+1/0) at 0.45 eV.", "No growth is in equilibrium with so unstable a crystal. Its own atoms' chemical potentials are on average 0.07 eV higher than those that are used, and one element's may be many times that, which would shift the formation energies, but not the levels."]}, "run_times": {"this_property": ["Our DFT code, r²SCAN single point (30 atoms, 24 k-points): 47 s on 4 vCPUs (AMD EPYC).", "Our DFT code, HSE06 single point with band energies (30 atoms, 36 k-points, bands at 2 k-points): 11 min on 32 vCPUs (AMD EPYC).", "Our DFT code, r²SCAN single point with band energies (30 atoms, 32 k-points, bands at 4 k-points): 61 s on 4 vCPUs (AMD EPYC).", "Our DFT code, r²SCAN DFPT Γ-point phonons, permittivity and Born charges with their ground state (30 atoms, 72 k-points, further k-points of its own for the field's response): 12 min on 16 vCPUs (AMD EPYC).", "Our DFT code, r²SCAN DFPT Γ-point phonons with their ground state (30 atoms, 280 k-points): 26 min on 16 vCPUs (AMD EPYC).", "pydefect, finite-size charge corrections, 26 runs: 2 to 3 s each on 4 vCPUs, summing to 56 s.", "Its runs, timed or not, include those on the perfect crystal, and any on an element, but not those behind its hull of competing phases."]}}